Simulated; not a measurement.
{"formula": "Ti2Fe3Ge2", "space_group": "R3m", "property": "magnetocrystalline anisotropy and orbital moments", "method": {"name": "r²SCAN with spin–orbit coupling, in the projected form, by second variation, summed by tetrahedra", "program": "dft", "known_error": "On 20 ferromagnetic metals in our tests, given their measured structures and orders, it had the measured easy direction for 16 and the anisotropy constant within a factor of two for 10, but another order can reverse its sign. r²SCAN has no unique form for spins that can tilt. On 60 random magnets with small cells, in the DFT code but with smearing, older PAW data and coarser k-meshes, the spin–orbit part in its multicollinear form, which we trust less, differed from the projected form's by a median of 21%, and had the other sign for 6. In the projected form, second variation came within 10% of self-consistent runs for 56 of the 58 of those that had both."}, "notes": ["The anisotropy is for 0 K, and includes the dipolar energy. We haven't tested the orbital moments against measurements.", "An element's sites are numbered as they come in the structure.", "The remaining notes are on the crystal's structure and ground state.", "r²SCAN puts the magnetic metals Cr, Fe and Co too low in energy beside many of their compounds, so one that has been made can seem unstable, most of all where that element is among its competing phases.", "r²SCAN can give a metal moments that are too large, or that the real one lacks, and can choose the wrong order."], "caution": "The crystal's structure or ground state is in some doubt; see the notes after the results.", "values": {"anisotropy_constant_MJ_per_m3": -0.58, "anisotropy_energy_meV_per_magnetic_atom": -0.17, "easy_plane_at_right_angles_to": "c", "direction_is_clear_of_the_k_point_error": true, "field_that_turns_it_out_of_the_plane_T": 6.1, "spin_magnetisation_T": 0.24, "orbital_moments_μB": {"spins along c": {"Ti1": -0.009, "Ti2": -0.004, "Fe1": -0.008, "Fe2": 0.041, "Fe3": 0.043}, "spins along a": {"Ti1": -0.008, "Ti2": -0.007, "Fe1": 0.005, "Fe2": 0.041, "Fe3": 0.065}}}, "structure": {"cell": {"a": 4.077, "c": 19.549}, "sites": [["Ti", "3a", 0, 0, 0], ["Ti", "3a", 0, 0, 0.4841], ["Fe", "3a", 0, 0, 0.1236], ["Fe", "3a", 0, 0, 0.6141], ["Fe", "3a", 0, 0, 0.8714], ["Ge", "3a", 0, 0, 0.2468], ["Ge", "3a", 0, 0, 0.741]], "relaxed_in": "r²SCAN", "starting_structure": "a calculated one from the Open Quantum Materials Database"}, "ground_state": {"method": "r²SCAN", "program": "dft", "energy_above_hull_meV_per_atom": 190, "magnetic_order": "ferromagnetic", "kind_of_order_is_decided_in_this_method": false}, "notes_on_the_results": {"notes": ["Spin–orbit coupling is added to the collinear state by second variation. In r²SCAN the spin moments within atomic spheres are Ti1 −0.40, Ti2 −0.24, Fe1 −0.19, Fe2 1.51, Fe3 1.61 μB. The magnetic atoms are taken to be those of Fe2 and Fe3.", "The spins lie in the plane at right angles to c. Along c they cost 0.171 meV per magnetic atom more, so K = −0.58 MJ/m³, to within about 0.04 from the k-points and how they are summed.", "In meV per magnetic atom, the energy along a less that along c is made of −0.157 from spin–orbit coupling in second variation with smearing, −0.004 from removing the smearing and −0.010 from the dipolar fields between the atoms (without a sample's shape). Half the change in each element's spin–orbit energy is Ti −0.012, Fe −0.147, Ge +0.004. That splits what two elements cause together equally between them, and would add up to the first part if second order were exact.", "Orbital moments are means over a site's atoms, projected on orthogonalised (Löwdin) atomic orbitals, in second variation, and positive where parallel to the atom's spin.", "As a magnet it has no easy axis, and so no magnetic hardness.", "The dipolar part is summed over the spin density of the run without spin–orbit coupling. It leaves out each atom's field on itself, taking an atom to be all the points that lie nearest to it.", "In its projected form, r²SCAN sees the spin density only along the direction that is being tested, so a tilt of the spins away from that direction has no exchange field.", "The finest k-mesh has 4,000 points. The directions' energies are summed on it by tetrahedra, which have no smearing but converge more slowly with the k-mesh. The density, the spin and orbital moments and the elements' shares have a Gaussian smearing of 0.1 eV. The PAW data and the cutoff, of 561 eV, are the defaults of the DFT code.", "The remaining notes are on the crystal's structure and ground state.", "The magnetic order is undecided, since the lowest states are too close to rank with confidence."]}, "run_times": {"this_property": ["r²SCAN single point (7 atoms, 500 k-points, spin-polarised): 58 s on 4 vCPUs (Intel Xeon).", "NumPy and SciPy, dipolar sum over the spin density: 5 s on 4 vCPUs (Intel Xeon).", "r²SCAN single point with force-theorem magnetic anisotropy, continued from the converged state (7 atoms, 500 k-points, 4,000-point k-mesh for the non-self-consistent bands, spin-polarised): 8.5 min on 4 vCPUs (Intel Xeon).", "Together these used 38 vCPU-minutes."]}}